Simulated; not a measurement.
{"formula": "HfTiFe4", "space_group": "P-3m1", "property": "relaxed structure and formation energy", "method": {"name": "r²SCAN", "program": "dft", "known_error": "On magnetic metals in our tests, it missed measured formation enthalpies by 0.08 eV per atom and volumes by 2% on average. Its competing phases and elements may have used any of our builds. Put on one zero, their energies agreed within 0.13 meV per atom in nine of ten, but about one magnetic run in fifty ended in another state."}, "notes": ["A learned potential took the relaxation's first steps, and DFT finished it. No distortion of lower symmetry was looked for, except any that an order of spins or orbitals brings, so the crystal may be unstable against one.", "The values with spin–orbit coupling rest on a further run, with no atom moved and the spins started along c. All the others leave it out.", "The hull is built from a list of measured and predicted phases of these elements, in the same method. Most of those were relaxed by a learned potential and then loosely by DFT, which in a few left the potential's cell as it was.", "In our tests the cohesive energies of 22 transition metals missed by 0.4 eV per atom on average, and a compound carries its elements' errors in proportion.", "The states at the Fermi level are averaged over about 0.1 eV.", "A label such as Fe1 counts that element's sites, in the structure's order.", "The formation energy is relative to hcp Hf, ω-Ti (lower in r²SCAN than its usual form) and ferromagnetic bcc Fe.", "The relaxed crystal is itself among the listed phases, one from the Materials Project.", "r²SCAN puts the magnetic metals Cr, Fe and Co too low in energy beside many of their compounds, so one that has been made can seem unstable, most of all where that element is among its competing phases. In our tests, the formation energies of CoSb, Co₂P, Zr₂Co, HfCo₂, FeGe, FeSi and Cr₃Si lay about 0.1 to 0.2 eV per atom above measured ones, but those of Pt's alloys with Cr or Fe (CrPt₃, FePt, FePt₃ and Fe₃Pt) lay about as far below.", "r²SCAN can give a metal moments that are too large, or that the real one lacks, and can choose the wrong order."], "structure": {"cell": {"a": 4.92, "c": 7.974}, "sites": [["Hf", "2d", "1/3", "2/3", 0.0668], ["Ti", "2d", "1/3", "2/3", 0.445], ["Fe", "1a", 0, 0, 0], ["Fe", "1b", 0, 0, 0.5], ["Fe", "6i", 0.1683, 0.8317, 0.746]], "relaxed_in": "r²SCAN", "before_relaxation": {"source": "a calculated one from the Materials Project", "space_group": "P-3m1", "cell": {"a": 4.878, "c": 7.907}, "sites": [["Hf", "2d", "1/3", "2/3", 0.0684], ["Ti", "2d", "1/3", "2/3", 0.444], ["Fe", "1a", 0, 0, 0], ["Fe", "1b", 0, 0, 0.5], ["Fe", "6i", 0.1693, 0.8307, 0.7447]]}}, "values": {"formation_energy_eV_per_atom": -0.225, "energy_above_hull_meV_per_atom": 15, "cohesive_energy_eV_per_atom": 5.18, "band_gap_eV": 0.0, "states_at_fermi_level_per_eV_per_atom": 0.5, "unenhanced_sommerfeld_coefficient_mJ_per_K2_per_mol_of_atoms": 1.18, "density_g_per_cm3": 8.94, "volume_Å3_per_atom": 13.93, "magnetic_order": "ferrimagnetic", "kind_of_order_is_decided_in_this_method": true, "net_moment_μB_per_formula_unit": 7.08, "formation_energy_with_spin_orbit_eV_per_atom": -0.227, "band_gap_with_spin_orbit_eV": 0.0, "states_at_fermi_level_with_spin_orbit_per_eV_per_atom": 0.5, "dimensions_of_bonding": 3, "is_polar": false, "nearest_neighbours_Å": {"Fe–Fe": 2.43, "Ti–Fe": 2.78, "Hf–Fe": 2.88}, "neighbours": {"Hf": "12 Fe (6 at 2.88, 3 at 2.89 and 3 at 2.92 Å), 1 Ti at 3.02 Å and 3 Hf at 3.03 Å", "Ti": "12 Fe (3 at 2.78, 3 at 2.87 and 6 at 2.89 Å), 3 Ti at 2.97 Å and 1 Hf at 3.02 Å", "Fe1": "6 Fe at 2.48 Å and 6 Hf at 2.89 Å [icosahedron]", "Fe2": "6 Fe at 2.43 Å and 6 Ti at 2.87 Å [icosahedron]", "Fe3": "6 Fe (3 at 2.43 and 3 at 2.48 Å), 3 Ti (1 at 2.78 and 2 at 2.89 Å) and 3 Hf (2 at 2.88 and 1 at 2.92 Å) [icosahedron]"}, "lowest_mixture_of_other_formulas": [{"formula": "Hf3TiFe8", "space_group": "R3m", "share_of_atoms": 0.667, "formation_energy_eV_per_atom": -0.247, "structure_is_from": "Alexandria"}, {"formula": "TiFe2", "space_group": "Fd-3m", "share_of_atoms": 0.333, "formation_energy_eV_per_atom": -0.218, "structure_is_by_analogy": true}], "energy_above_that_mixture_meV_per_atom": 12}, "notes_on_the_results": {"notes": ["The crystal lies 15 meV per atom above another structure of this formula, one built by analogy with a form of HfZrFe₄, in space group F-43m. That structure has a formation energy of −0.240 eV per atom and 13.9 Å³ per atom, and is listed with 6 atoms in its primitive cell. On its own mesh of k-points, that structure's gap is zero in r²SCAN.", "The TiFe₂ in the mixture lies 7 meV per atom below a measured form, which is in space group P6_3/mmc (COD 1539904)."]}, "run_times": {"relaxation_and_ground_state": ["The learned potential PET-OMat, first guess at the structure, which DFT may not use (12 atoms): 15 s on 4 vCPUs (AMD EPYC).", "r²SCAN single point, 2 runs (12 atoms, spin-polarised): 38 s (75 k-points) and 96 s (320 k-points, light settings) on 4 vCPUs (Intel Xeon).", "r²SCAN single point, 2 runs (12 atoms, 320 k-points, spin-polarised, light settings): 8.8 to 13 min each on 32 vCPUs (Intel Xeon).", "r²SCAN relaxation, 2 runs (12 atoms, 288 k-points, spin-polarised): 17 s (6 steps) and 99 s (8 steps) on 16 vCPUs.", "r²SCAN single point, 19 runs (12 atoms, 320 k-points, light settings): from 32 s to 2.1 min (spin-polarised) on 4 vCPUs (Intel Xeon), summing to 19 min.", "r²SCAN single point, 62 runs (spin-polarised): from 23 s to 5.5 min (both of those: 12 atoms, 320 k-points, light settings) on 16 vCPUs, summing to 88 min.", "r²SCAN single point, with its SCF unconverged, 2 runs (12 atoms, 320 k-points, spin-polarised, light settings): 12 to 18 min each on 16 vCPUs (Intel Xeon).", "r²SCAN single point with band energies (12 atoms, 700 k-points, bands at 190 k-points, spin-polarised): 31 s on 16 vCPUs (Intel Xeon).", "r²SCAN single point with density of states (12 atoms, 144 k-points, 1,152-point k-mesh for the density of states, spin-polarised): 25 s on 16 vCPUs (Intel Xeon).", "r²SCAN+SOC single point with density of states (12 atoms, 144 k-points, 1,152-point k-mesh for the density of states): 53 s on 16 vCPUs (Intel Xeon).", "Together these used 45 vCPU-hours."]}}